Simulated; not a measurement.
{"formula": "SrCa2PN", "space_group": "P4/mmm", "property": "Seebeck coefficient against doping and temperature", "of": {"carriers": "electrons"}, "method": {"name": "Boltzmann equation at a constant relaxation time, on HSE06's bands with spin–orbit coupling, as our own script fitted them to its levels and r²SCAN's", "program": "The DFT code and BoltzTraP2 26.3.1", "known_error": "In our tests on 16 doped crystals with gaps under 1 eV in r²SCAN, it missed 66 measured coefficients by 20 μV/K in the median, and nine in ten by under 70."}, "notes": ["BoltzTraP2 interpolated the bands from 147 k-points that symmetry leaves distinct, and misses further points near the edges by about 1 meV.", "Each mass is that of one parabolic band with as many electrons and the same conductivity or Seebeck coefficient.", "The values without an axis are for grains of all orientations side by side.", "While one sign of carrier conducts, the coefficient depends on how the relaxation time changes with energy, and not on its length. The second set of values has scattering in proportion to the density of states, which in doped crystals missed measurements by more, nearly always falling short, and sometimes had the wrong sign.", "Doping only moves the Fermi level in the static crystal's bands, which is crude at 10²¹ per cm³. Phonon drag and polarons are left out, and whether the crystal can be so doped or so heated isn't calculated."], "caution": "Some of these results are doubtful; see the notes after them.", "values": {"net_doping_per_cm3": [1e+18, 1e+19, 1e+20, 1e+21], "seebeck_coefficient_microvolt_per_K": {"300 K": [-358, -173, -53, null], "600 K": [-453, -260, -107, null], "900 K": [-518, -323, -155, null]}, "seebeck_coefficient_with_scattering_by_density_of_states_microvolt_per_K": {"300 K": [-305, -127, -19, null], "600 K": [-393, -201, -47, null], "900 K": [-446, -251, -81, null]}, "seebeck_coefficient_by_axis_microvolt_per_K": {"a": {"300 K": [-361, -176, -63, null], "600 K": [-467, -275, -132, null], "900 K": [-545, -352, -188, null]}, "c": {"300 K": [-357, -171, -49, null], "600 K": [-448, -255, -96, null], "900 K": [-506, -311, -139, null]}}, "conductivity_over_relaxation_time_1e18_per_ohm_m_s": {"300 K": [0.11, 1.1, 8.7, null], "600 K": [0.099, 0.97, 8.3, null], "900 K": [0.089, 0.88, 7.9, null]}, "conductivity_over_relaxation_time_by_axis_1e18_per_ohm_m_s": {"a": {"300 K": [0.042, 0.41, 3.7, null], "600 K": [0.04, 0.39, 3.8, null], "900 K": [0.04, 0.39, 4.0, null]}, "c": {"300 K": [0.25, 2.4, 19, null], "600 K": [0.22, 2.1, 17, null], "900 K": [0.19, 1.8, 16, null]}}, "undoped_seebeck_coefficient_microvolt_per_K": {"600 K": -219, "900 K": -165}, "undoped_seebeck_coefficient_with_scattering_by_density_of_states_microvolt_per_K": {"600 K": -338, "900 K": -316}, "undoped_seebeck_coefficient_by_axis_microvolt_per_K": {"a": {"600 K": 61, "900 K": 53}, "c": {"600 K": -356, "900 K": -293}}, "undoped_conductivity_over_relaxation_time_1e18_per_ohm_m_s": {"600 K": 3.7e-05, "900 K": 0.0032}, "undoped_conductivity_over_relaxation_time_by_axis_1e18_per_ohm_m_s": {"a": {"600 K": 1.8e-05, "900 K": 0.0018}, "c": {"600 K": 7.5e-05, "900 K": 0.006}}, "undoped_carriers_of_each_sign_per_cm3": {"600 K": 230000000000000.0, "900 K": 2.2e+16}, "fermi_level_above_the_conduction_band_bottom_eV": {"300 K": [-0.04, 0.03, 0.2, null], "600 K": [-0.14, -0.01, 0.18, null], "900 K": [-0.27, -0.08, 0.15, null]}, "conductivity_mass_in_electron_masses": {"300 K": [0.26, 0.26, 0.32, null], "600 K": [0.28, 0.29, 0.34, null], "900 K": [0.32, 0.32, 0.36, null]}, "seebeck_mass_in_electron_masses": {"300 K": [0.35, 0.35, 0.38, null], "600 K": [0.37, 0.37, 0.42, null], "900 K": [0.4, 0.41, 0.46, null]}, "highest_power_factor_over_relaxation_time_1e10_W_per_m_K2_s": {"300 K": 3.3, "600 K": 11, "900 K": 22}, "doping_at_that_power_factor_per_cm3": {"300 K": 2e+19, "600 K": 5e+20, "900 K": 5e+20}, "seebeck_coefficient_at_that_power_factor_microvolt_per_K": {"300 K": -136, "600 K": -60, "900 K": -84}, "with_a_coefficient_of_at_least_100_microvolt_per_K": {"highest_power_factor_over_relaxation_time_1e10_W_per_m_K2_s": {"600 K": 9.6, "900 K": 22}, "doping_at_that_power_factor_per_cm3": {"600 K": 1e+20, "900 K": 3e+20}, "seebeck_coefficient_at_that_power_factor_microvolt_per_K": {"600 K": -101, "900 K": -101}}, "gap_of_these_bands_eV": 1.17}, "structure": {"cell": {"a": 4.726, "c": 5.028}, "sites": [["Sr", "1a", 0, 0, 0], ["Ca", "2e", 0, 0.5, 0.5], ["P", "1c", 0.5, 0.5, 0], ["N", "1b", 0, 0, 0.5]], "relaxed_in": "r²SCAN", "starting_structure": "a calculated one from the Alexandria database"}, "ground_state": {"method": "r²SCAN", "program": "dft", "energy_above_hull_meV_per_atom": 57, "magnetic_order": "none"}, "notes_on_the_results": {"notes": ["The bands are r²SCAN's, corrected by a fit to HSE06's own levels at 60 k-points. Near the edges the fit misses a point that is left out of it by about 4 meV, on average.", "The bands have a gap of 1.17 eV, against a gap of 0.72 eV in r²SCAN with spin–orbit coupling.", "Within 0.3 eV of their bottom, the conduction bands have minima at Γ (one valley) and at Γ (one valley, 0.25 eV higher). Near the valence band's top the fit misses one of HSE06's own levels by 27 meV.", "The undoped values hang on the gap, and the coefficient above all on the assumption that electrons and holes have the same relaxation time. At 600 and 900 K they hold only for a perfect crystal, since a real one's defects can outnumber so few carriers. At 600 K the coefficient can be tens of μV/K off, since the sums count no state over 18 kT from the Fermi level. At 300 K the gap is too wide for the sums to give them.", "A null Seebeck coefficient at one doping is where the Fermi level would lie over 0.5 eV beyond the gap, which wasn't calculated.", "The highest power factor is sought among the dopings of 10¹⁷ to 10²¹ per cm³ that give the coefficient the carriers' own sign, and leave the Fermi level within 0.5 eV of the gap. At 600 and 900 K its coefficient is under 100 μV/K in size, so the carriers' own conduction of heat would leave a poor thermoelectric.", "The remaining notes are on the crystal's structure and ground state.", "At its size, the gap in r²SCAN is typically 20 to 40% too narrow, by our tests, and can be under half the real one."]}, "run_times": {"this_property": ["r²SCAN+SOC single point with band energies, 6 runs (5 atoms, 150 k-points): from 15 s (bands at 6 k-points) to 30 s (bands at 35 k-points) on 4 vCPUs (Intel Xeon), summing to 2.3 min.", "Gaussian-process model of a hybrid's correction to the bands, 3 runs: 2 s each on 4 vCPUs (AMD EPYC), summing to 6 s.", "HSE06+SOC single point with band energies, 2 runs (5 atoms, 54 k-points, light settings): 38 s (bands at 20 k-points) and 48 s (bands at 28 k-points) on 16 vCPUs (Intel Xeon).", "BoltzTraP2, band interpolation and Boltzmann transport (5 atoms, 5 bands, 147 irreducible k-points): 12 s on 4 vCPUs (AMD EPYC).", "BoltzTraP2, band interpolation and search for valleys (5 atoms, 5 bands, 147 irreducible k-points): 13 s on 4 vCPUs (AMD EPYC).", "Together these used 34 vCPU-minutes."]}}